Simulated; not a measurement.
{"formula": "CaIn(PO4)2", "space_group": "C2/m", "property": "magnetic moments under pressure", "method": {"name": "r²SCAN, from cells of slightly less and more volume with the shape and atoms relaxed, at 0 K", "program": "dft", "known_error": "In our tests of r²SCAN on three strongly magnetic metals, the net moment's fall with pressure was within 12% of the measured one in two of them, but three times too small in YFe₂, and in 29 crystals whose d ln m/d ln V was 1 or more, another meta-GGA found no magnetic order in half, and typically differed by a factor of two in the rest."}, "notes": ["The remaining notes are on the crystal's structure and ground state.", "r²SCAN can give a metal moments that are too large, or that the real one lacks, and can choose the wrong order."], "caution": "The crystal's structure or ground state is in some doubt; see the notes after the results.", "structure": {"cell": {"a": 8.18, "b": 5.343, "c": 7.163, "beta": 90.76}, "sites": [["Ca", "2a", 0, 0, 0], ["In", "2c", 0, 0, 0.5], ["P", "4i", 0.3633, 0, 0.7337], ["O", "4i", 0.2519, 0, 0.5614], ["O", "4i", 0.2765, 0, 0.9226], ["O", "8j", 0.0297, 0.2618, 0.2706]], "relaxed_in": "r²SCAN", "starting_structure": "a calculated one from the Alexandria database"}, "values": {"log_moment_slope_with_log_volume": 0.05, "hydrostatic_bulk_modulus_GPa": 65.2}, "ground_state": {"method": "r²SCAN", "program": "dft", "energy_above_hull_meV_per_atom": 102, "magnetic_order": "ferromagnetic"}, "notes_on_the_results": {"notes": ["With 2% less and more volume (steps of 0.02 in ln V), and the shape and atoms relaxed, in the same magnetic order, the pressure changes by +1.35 and −1.26 GPa, which is a bulk modulus of 65.2 GPa. Each 1% of volume changes a by 0.59%, b by 0.11% and c by 0.29%, and the angles too.", "The integral of the spin density's size, which is 0.10 μB per atom, changes by −0.10% when squeezed and by +0.11% when stretched, so d ln m/d ln V is 0.05. The net moment doesn't change.", "The remaining notes are on the crystal's structure and ground state.", "The ground state's Fermi level lies about 0.4 eV below a gap of about 4.5 eV, with 1 hole between them for every 12 atoms. The crystal's carriers and moments are those of holes in its anions' p bands. A functional without exact exchange spreads such holes too far, and so can a hybrid on the same symmetric structure. A real crystal would probably trap them, on single anions or in bonds between two, and not be a magnetic metal."]}, "run_times": {"this_property": ["r²SCAN relaxation in a fixed cell, 7 runs (12 atoms, 576 k-points, spin-polarised): from 34 s (4 steps) to 96 s (6 steps) on 16 vCPUs (Intel Xeon), summing to 7.0 min."]}}